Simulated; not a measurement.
{"material": "amorphous Sb₃₂As₂₈S₄₀", "family": "infrared chalcogenide glasses", "design": {"base": "As", "second": "S", "second_percent": 40, "third": "Sb", "third_percent": 32, "fourth": null, "fourth_percent": 0}, "nominal_atomic_percent": {"As": 28.0, "S": 40.0, "Sb": 32.0}, "method": "One cell of this glass, which learned potentials quenched from the melt and DFT then relaxed. One cell's values scatter about the glass's. The melts were cooled under a load, which was chosen to bring six trial glasses near their measured densities. So fast a quench leaves more disorder than a real glass has, and the composition may really crystallise or unmix. VASP then calculated the cells in r²SCAN+rVV10 at one k-point, without spin. A learned potential proposes how the ions follow a strain or a field, and directions in which it slides are pinned. That can leave one cell's modulus a fifth too high. The moduli are Voigt's averages, an upper bound. Neighbours are counted within 0.4 Å of the sum of their covalent radii but not across four-membered rings, and their means are over the atoms. The mean bond length averages each kind of bond's median. The formation energy is from the elements' crystals and molecules, with no correction. The electrons' responses are plain r²SCAN's. The spectrum is of independent electrons on a finer mesh, with the empty bands raised by HSE06's shift. Tauc's line is fitted where α is 100,000 to 400,000 per cm. The index is at 1550 nm, from that spectrum alone. The index leaves out the defects' absorption, below the Tauc gap or under 0.25 eV in r²SCAN. A nearly gapless cell's index can be a fifth from the others'.", "check_against_measurements": {"summary": "Against measurements on chalcogenide films and glasses, this method's mean error, and its root-mean-square error in a change, were: density 3% low and 4% (32 cases, and 1 with no value); Young's modulus 14% low and 20% (32 cases); index 7% high and 11% (18 cases); dielectric constant κ 4% high and 24% (8 cases, and 2 with no value); Tauc gap 22% low and 29% (27 cases). Over amorphous materials of all sorts, they were 1% high and 2% for 50 bond lengths, and 1% high and 13% for 53 coordination numbers. Between like materials the Tauc gap did no better than predicting no change. There were too few cases to judge dielectric constant κ. No formation energy or thermal conductivity was compared.", "properties": {"density": {"bar": "met", "least_change_taken_as_resolved": "10%"}, "Young's modulus": {"bar": "missed, with an error in a change of 20%, against a bar of 13% and 44% for predicting no change", "least_change_taken_as_resolved": "22%"}, "refractive index": {"bar": "missed, with an error in a change of 11%, against a bar of 3.5% and 22% for predicting no change", "least_change_taken_as_resolved": "13%"}, "mean bond length": {"bar": "missed, with an error in a change of 2.7% among films, against a bar of 2% and 22% for predicting no change", "least_change_taken_as_resolved": "4%"}, "mean coordination number": {"bar": "missed, with an error in a change of 13% (15% among films), against a bar of 10% and 69% for predicting no change", "least_change_taken_as_resolved": "17%"}}, "failed": {"Tauc gap, between like materials": "an error in a change of 29%, against a bar of 9% and 24% for predicting no change"}}, "atoms_in_the_cell": {"As": 28, "S": 40, "Sb": 32}, "density_g_per_cm3": 4.503, "youngs_modulus_gpa": 28.036, "mean_coordination": 2.66, "mean_bond_length_angstrom": 2.53, "formation_energy_ev_per_atom": -0.09, "static_dielectric_constant": 19.249, "refractive_index": 3.378, "tauc_gap_ev": 1.057, "bulk_modulus_gpa": 21.301, "shear_modulus_gpa": 10.946, "electronic_dielectric_constant": 11.033, "hse06_gap_between_levels_at_gamma_ev": 1.166, "failures": [], "structure_from_the_learned_potential": {"cubic_cell_side_angstrom": 13.908, "positions_angstrom": {"As": [[4.404, 2.565, 13.827], [5.698, 6.154, 4.934], [1.589, 4.93, 9.092], [3.249, 3.506, 4.921], [7.331, 4.525, 7.814], [13.835, 3.784, 7.728], [7.638, 4.672, 5.34], [13.012, 1.55, 4.271], [3.561, 5.345, 7.635], [4.675, 3.736, 10.591], [2.471, 1.906, 3.184], [6.361, 2.789, 4.368], [2.628, 12.885, 12.629], [10.088, 3.901, 13.032], [1.297, 0.984, 5.168], [4.86, 4.483, 3.334], [5.088, 3.438, 8.153], [2.255, 3.184, 10.722], [4.445, 0.439, 3.214], [4.095, 7.036, 9.417], [10.99, 5.909, 12.013], [7.86, 12.6, 2.552], [6.114, 4.315, 0.203], [13.432, 13.728, 7.693], [5.092, 1.541, 11.676], [1.26, 12.48, 4.7], [13.665, 1.774, 9.212], [5.694, 0.813, 1.088]], "S": [[10.176, 13.623, 9.693], [7.997, 7.305, 11.675], [12.788, 7.5, 4.98], [3.71, 9.443, 11.933], [11.249, 11.079, 4.811], [12.678, 7.447, 9.184], [9.408, 10.698, 11.626], [11.551, 1.461, 0.839], [7.558, 9.876, 0.498], [2.462, 8.435, 4.882], [1.533, 5.021, 4.794], [0.588, 10.759, 10.449], [6.074, 7.572, 8.597], [4.044, 13.819, 6.591], [0.022, 10.031, 6.83], [8.135, 6.34, 1.731], [4.815, 10.789, 3.852], [1.989, 1.38, 9.375], [7.789, 10.46, 5.457], [0.336, 13.349, 1.43], [2.506, 5.673, 13.202], [10.591, 2.697, 7.059], [2.801, 8.723, 8.512], [7.343, 1.633, 11.864], [13.23, 13.782, 11.867], [13.189, 5.15, 11.874], [6.193, 11.475, 8.405], [8.917, 9.155, 8.646], [10.542, 5.76, 6.99], [10.949, 2.549, 11.414], [11.274, 8.247, 1.999], [9.181, 7.775, 4.814], [7.528, 0.654, 6.998], [12.93, 8.64, 12.747], [6.054, 12.219, 12.043], [4.538, 7.63, 1.552], [0.813, 7.667, 1.884], [13.902, 4.063, 1.7], [10.934, 11.528, 1.026], [9.068, 0.485, 3.143]], "Sb": [[9.572, 10.51, 2.937], [4.482, 11.136, 13.578], [0.365, 7.29, 11.119], [8.578, 11.364, 7.62], [11.783, 13.445, 2.411], [6.592, 7.846, 2.986], [4.116, 9.616, 6.292], [2.981, 11.319, 10.442], [8.169, 12.04, 13.362], [13.204, 4.231, 4.081], [10.915, 8.118, 6.581], [6.431, 12.463, 4.81], [7.037, 9.15, 10.285], [9.415, 8.712, 13.131], [11.946, 12.021, 9.089], [7.622, 4.106, 11.852], [2.084, 5.627, 1.806], [0.252, 11.597, 12.831], [2.417, 11.911, 7.039], [10.673, 0.209, 12.082], [3.011, 12.119, 2.697], [11.359, 0.522, 6.183], [0.986, 7.711, 6.767], [10.186, 6.335, 3.133], [7.704, 2.428, 2.064], [12.724, 6.848, 0.511], [13.875, 1.413, 0.021], [5.62, 13.906, 8.439], [13.401, 9.915, 4.362], [11.778, 5.127, 9.038], [8.665, 2.265, 8.541], [4.807, 6.539, 13.232]]}}, "structure_relaxed_by_dft": {"cubic_cell_side_angstrom": 13.896, "positions_angstrom": {"As": [[4.397, 2.585, 13.894], [5.672, 6.211, 5.019], [1.528, 4.834, 9.084], [3.141, 3.488, 4.905], [7.247, 4.511, 7.934], [13.812, 3.645, 7.68], [7.621, 4.712, 5.458], [12.966, 1.575, 4.26], [3.516, 5.308, 7.645], [4.569, 3.721, 10.598], [2.393, 1.909, 3.12], [6.38, 2.813, 4.416], [2.65, 12.765, 12.843], [10.065, 3.872, 13.033], [1.287, 0.997, 5.173], [4.85, 4.514, 3.426], [5.006, 3.383, 8.171], [2.17, 3.052, 10.694], [4.46, 0.547, 3.33], [4.039, 7.03, 9.404], [10.877, 5.931, 11.957], [7.893, 12.663, 2.595], [6.113, 4.325, 0.224], [13.314, 13.616, 7.53], [5.04, 1.539, 11.712], [1.333, 12.459, 4.69], [13.603, 1.599, 9.165], [5.724, 0.853, 1.191]], "S": [[10.275, 13.624, 9.713], [7.768, 7.392, 11.741], [12.772, 7.539, 4.865], [3.885, 9.435, 11.732], [11.41, 11.157, 4.685], [12.698, 7.358, 9.036], [9.386, 10.749, 11.619], [11.59, 1.504, 0.781], [7.635, 9.958, 0.612], [2.478, 8.423, 4.81], [1.458, 5.045, 4.792], [0.685, 10.624, 10.617], [6.03, 7.556, 8.589], [4.024, 13.831, 6.618], [0.03, 10.019, 6.742], [8.108, 6.225, 1.798], [4.982, 10.803, 3.913], [1.953, 1.257, 9.31], [8.156, 10.65, 5.598], [0.378, 13.356, 1.496], [2.501, 5.499, 13.226], [10.456, 2.716, 6.996], [2.731, 8.721, 8.477], [7.299, 1.608, 11.854], [13.25, 13.658, 11.914], [13.074, 5.174, 11.842], [5.872, 11.28, 8.214], [8.995, 9.125, 8.714], [10.618, 5.747, 6.823], [10.952, 2.537, 11.4], [11.208, 8.314, 1.913], [9.15, 7.878, 4.775], [7.505, 0.605, 7.071], [12.707, 8.633, 12.589], [6.061, 12.278, 12.144], [4.578, 7.671, 1.495], [0.82, 7.789, 1.613], [0.042, 4.087, 1.67], [10.969, 11.572, 0.985], [9.113, 0.579, 3.114]], "Sb": [[9.65, 10.546, 2.92], [4.535, 10.965, 13.569], [0.274, 7.287, 11.058], [8.858, 11.445, 7.885], [11.799, 13.485, 2.39], [6.606, 7.814, 2.996], [4.104, 9.629, 6.342], [2.983, 11.447, 10.502], [8.224, 12.1, 13.4], [13.148, 4.244, 4.021], [10.946, 8.137, 6.527], [6.608, 12.464, 4.94], [6.963, 9.245, 10.202], [9.354, 8.722, 13.085], [11.796, 11.849, 8.912], [7.607, 4.078, 11.859], [2.056, 5.731, 1.808], [0.292, 11.438, 12.957], [2.432, 11.929, 7.049], [10.738, 0.195, 12.109], [3.172, 12.14, 2.776], [11.241, 0.561, 6.108], [0.991, 7.696, 6.669], [10.197, 6.415, 3.131], [7.695, 2.533, 2.094], [12.616, 6.826, 0.405], [0.035, 1.356, 0.003], [5.599, 13.677, 8.49], [13.527, 9.928, 4.24], [11.734, 5.031, 8.917], [8.619, 2.236, 8.593], [4.755, 6.502, 13.188]]}}, "run_times": ["melt and quench on a learned NEP in LAMMPS, and an anneal on PET-MAD-S 1.6, 6 runs (100 atoms): 890 to 1,351 s each on 4 vCPUs (AMD EPYC).", "r²SCAN+rVV10 relaxation in VASP, 6 runs (100 atoms): 301 to 1,568 s each on 16 vCPUs (AMD EPYC).", "r²SCAN response to a field in VASP, 3 runs (100 atoms): 1,435 to 3,925 s each on 16 vCPUs (AMD EPYC).", "r²SCAN+rVV10 force constants in VASP, 3 runs (100 atoms): 399 to 472 s each on 16 vCPUs (AMD EPYC, Intel Xeon).", "r²SCAN+rVV10 elastic constants in VASP, 6 runs (100 atoms): 712 to 1,285 s each on 16 vCPUs (AMD EPYC, Intel Xeon).", "HSE06 levels in VASP, 4 runs (100 atoms): 136 to 244 s each on 16 vCPUs (AMD EPYC).", "r²SCAN optical spectrum in VASP, 4 runs (100 atoms): 357 to 744 s each on 16 vCPUs (AMD EPYC).", "r²SCAN response to a field in VASP, with no result: 8,229 s on 16 vCPUs (AMD EPYC)."]}